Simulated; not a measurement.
{"formula": "C21H16N2O", "space_group": "Cc", "property": "spin–orbit splittings at the band edges", "method": {"name": "r²SCAN with spin–orbit coupling", "program": "dft", "known_error": "In our tests on 11 semiconductors with no atom heavier than tellurium, r²SCAN's split-off energies were typically 5% under the measured ones (in Carrier and Wei, arXiv:cond-mat/0403409), while its gaps are usually too narrow, and its spin splittings have had only one test against measurement (Sakano et al., arXiv:1205.3005)."}, "notes": ["The bands, and so the gap, were made self-consistent with spin–orbit coupling, with no atom moved.", "Coordinates of k are in the reciprocal axes of the conventional cell."], "caution": "The crystal's structure or ground state is in some doubt; see the notes after the results.", "values": {"r²SCAN_gap_without_the_coupling_eV": 1.71, "r²SCAN_gap_with_the_coupling_eV": 1.71, "valence_top_at": "zone-boundary point k = (0.5, 0.5, 0)", "conduction_bottom_at": "zone-boundary point k = (0.5, 0.5, 0)", "valence_spin_splitting_meV": 0, "valence_spin_splitting_coefficient_α_eV_Å": "under 0.05", "conduction_spin_splitting_meV": 0, "conduction_spin_splitting_coefficient_α_eV_Å": "under 0.05"}, "structure": {"cell": {"a": 32.643, "b": 4.624, "c": 9.741, "beta": 100.5}, "sites": [["C", "4a", 0, 0.0022, 0], ["C", "4a", 0.0148, 0.4385, 0.2032], ["C", "4a", 0.0397, 0.0948, 0.05], ["C", "4a", 0.0472, 0.3147, 0.1528], ["C", "4a", 0.1225, 0.1754, 0.8366], ["C", "4a", 0.1304, 0.3863, 0.9398], ["C", "4a", 0.1552, 0.0414, 0.7875], ["C", "4a", 0.1714, 0.4571, 0.9972], ["C", "4a", 0.1962, 0.1157, 0.8438], ["C", "4a", 0.2042, 0.32, 0.9507], ["C", "4a", 0.2603, 0.1388, 0.7507], ["C", "4a", 0.3171, 0.3175, 0.5526], ["C", "4a", 0.3245, 0.101, 0.6581], ["C", "4a", 0.3495, 0.4392, 0.5027], ["C", "4a", 0.3642, 0.0044, 0.7063], ["C", "4a", 0.3912, 0.349, 0.5518], ["C", "4a", 0.3986, 0.1227, 0.6548], ["C", "4a", 0.4248, 0.4688, 0.5015], ["C", "4a", 0.4394, 0.0295, 0.7031], ["C", "4a", 0.4656, 0.3755, 0.5497], ["C", "4a", 0.4731, 0.1512, 0.6537], ["H", "4a", 0.0204, 0.3915, 0.7814], ["H", "4a", 0.0658, -0.0029, 0.0123], ["H", "4a", 0.0788, 0.3858, 0.1915], ["H", "4a", 0.0907, 0.1163, 0.7923], ["H", "4a", 0.1048, 0.4947, 0.9753], ["H", "4a", 0.1492, 0.1193, 0.2052], ["H", "4a", 0.178, 0.3821, 0.5793], ["H", "4a", 0.2284, 0.2341, 0.274], ["H", "4a", 0.236, 0.3678, 0.9986], ["H", "4a", 0.2914, 0.239, 0.2295], ["H", "4a", 0.2854, 0.3794, 0.5103], ["H", "4a", 0.3436, 0.3954, 0.9223], ["H", "4a", 0.3698, 0.1633, 0.2852], ["H", "4a", 0.4192, 0.3604, 0.9238], ["H", "4a", 0.445, 0.1413, 0.2808], ["H", "4a", 0.4942, 0.3317, 0.9226], ["O", "4a", 0.2608, 0.4069, 0.7508], ["N", "4a", 0.2295, 0.0177, 0.2934], ["N", "4a", 0.2907, 0.0234, 0.2077]], "relaxed_in": "r²SCAN+rVV10", "starting_structure": "a measured one from the Crystallography Open Database"}, "ground_state": {"method": "r²SCAN+rVV10", "program": "dft", "energy_above_hull_meV_per_atom": 152, "magnetic_order": "none"}, "notes_on_the_results": {"notes": ["Without the coupling, neither edge is a threefold level that lies clear of the other bands, so no split-off energy is given.", "Spins at the valence edge: the band's two branches lie within 1 meV of each other. Near the zone-boundary point k = (0.5, 0.5, 0) they have no splitting that is linear in k, or one with a coefficient under 0.05 eV Å.", "Spins at the conduction edge: the band's two branches lie within 1 meV of each other. Near the zone-boundary point k = (0.5, 0.5, 0) they have no splitting that is linear in k, or one with a coefficient under 0.05 eV Å.", "The remaining notes are on the crystal's structure and ground state.", "Its volume ends 6% smaller than in the measured structure from which it began. The calculation leaves out thermal and zero-point expansion.", "In our tests on crystals of molecules, so narrow a gap in r²SCAN+rVV10 was typically 25 to 40% narrower than HSE06's, which may itself be too narrow."]}, "run_times": {"this_property": ["r²SCAN single point, 2 runs (80 atoms): 10 s (15 k-points) and 40 s (60 k-points) on 16 vCPUs.", "r²SCAN single point with band energies, 2 runs (80 atoms, 15 k-points): 18 s (bands at 36 k-points) and 52 s (bands at 26 k-points) on 16 vCPUs.", "r²SCAN+SOC single point with band energies (80 atoms, 15 k-points, with a search for the band edges over many further k-points): 2.6 min on 16 vCPUs (AMD EPYC).", "Together these used 74 vCPU-minutes."]}}